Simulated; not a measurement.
{"formula": "CaZnMn3Si5O15", "space_group": "P-1", "property": "altermagnetism and spin splitting", "method": {"name": "r²SCAN+U (U = 1.7 eV on Mn)", "program": "dft", "known_error": "Its classing of a given order agreed with a second analysis for all 137 antiferromagnets in our tests, so it is as sure as the calculated order and structure."}, "notes": ["These values belong to the calculated collinear order, which may well not be the real one, and another order would have others.", "The remaining notes are on the crystal's structure and ground state.", "In our tests on oxides of divalent Mn or Ni, the gap in r²SCAN with a U was mostly too narrow, by up to 1.8 eV.", "r²SCAN+U can choose the wrong magnetic order, or give one to a crystal that really has none."], "caution": "The crystal's structure or ground state is in some doubt; see the notes after the results.", "structure": {"cell": {"a": 6.716, "b": 7.714, "c": 11.72, "alpha": 105.28, "beta": 92.03, "gamma": 93.36}, "sites": [["Ca", "2i", 0.1294, 0.0451, 0.1959], ["Zn", "2i", 0.3118, 0.3156, 0.4814], ["Mn", "2i", 0.3147, 0.4924, 0.7725], ["Mn", "2i", 0.3733, 0.6827, 0.0573], ["Mn", "2i", 0.4629, 0.8832, 0.3549], ["Si", "2i", 0.0013, 0.2248, 0.6215], ["Si", "2i", 0.1399, 0.269, 0.9726], ["Si", "2i", 0.2068, 0.4592, 0.2437], ["Si", "2i", 0.2597, 0.7415, 0.5892], ["Si", "2i", 0.3502, 0.9262, 0.8465], ["O", "2i", 0.0106, 0.5761, 0.2801], ["O", "2i", 0.0597, 0.7347, 0.5057], ["O", "2i", 0.0788, 0.7422, 0.0857], ["O", "2i", 0.1345, 0.3139, 0.1171], ["O", "2i", 0.1516, 0.9241, 0.3528], ["O", "2i", 0.2019, 0.055, 0.9363], ["O", "2i", 0.2055, 0.8604, 0.7224], ["O", "2i", 0.2392, 0.2023, 0.6221], ["O", "2i", 0.2433, 0.3254, 0.3247], ["O", "2i", 0.3101, 0.3996, 0.9368], ["O", "2i", 0.3184, 0.5477, 0.6001], ["O", "2i", 0.3911, 0.5985, 0.2346], ["O", "2i", 0.3934, 0.7518, 0.8905], ["O", "2i", 0.4485, 0.838, 0.5398], ["O", "2i", 0.4591, 0.9545, 0.1786]], "relaxed_in": "r²SCAN+U (U = 1.7 eV on Mn)", "starting_structure": "a calculated one from the Open Quantum Materials Database"}, "values": {"is_altermagnet": false, "largest_spin_moment_within_a_sphere_μB": 4.25}, "ground_state": {"method": "r²SCAN+U", "program": "dft", "energy_above_hull_meV_per_atom": 2, "magnetic_order": "antiferromagnetic", "kind_of_order_is_decided_in_this_method": false}, "notes_on_the_results": {"notes": ["In the calculated order, spins are opposed in all of the Mn1–Mn2 pairs at 3.27 Å and in all of the Mn1–Mn3 pairs at 3.35 Å. An element's sites are numbered as they come in the structure. The real crystal's pattern can be another.", "It isn't an altermagnet, since an inversion takes one spin's atoms to the other's, which makes the two spins' bands the same at every k-point. None of the orders that were searched is one.", "The remaining notes are on the crystal's structure and ground state.", "The magnetic order is undecided, since the lowest states are too close to rank with confidence.", "The gap depends on the order: in r²SCAN+U and on the same k-points, another state, with a net moment of 5.0 μB per formula unit, has a gap that is 0.08 eV narrower."]}}